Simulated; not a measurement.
{"formula": "ZrTa2Tc3", "space_group": "P4/mmm", "property": "plasma frequency and Fermi velocity", "method": {"name": "r²SCAN", "program": "The DFT code and BoltzTraP2 26.3.1", "known_error": "In our tests on 28 metals, its plasma frequencies missed the measured ones by 13% in the median and were mostly too high, most of all in the magnets Fe and FeSn, at 1.7 and 2.6 times the measured."}, "notes": ["BoltzTraP2 interpolated the bands from 484 irreducible k-points. The sums over the Fermi surface are at 300 K, without spin–orbit coupling. The plasma frequency is Drude's, unscreened. All electrons are taken to have one mean free path λ, which isn't calculated. Correlations that make electrons heavier are left out."], "structure": {"cell": {"a": 3.197, "c": 9.657}, "sites": [["Zr", "1a", 0, 0, 0], ["Ta", "2g", 0, 0, 0.335], ["Tc", "1d", 0.5, 0.5, 0.5], ["Tc", "2h", 0.5, 0.5, 0.1766]], "relaxed_in": "r²SCAN", "starting_structure": "a calculated one from the Open Quantum Materials Database"}, "values": {"plasma_frequency_eV": 5.47, "rms_fermi_velocity_1e5_m_per_s": 6.42, "resistivity_times_mean_free_path_1e-16_ohm_m2": 12.3, "lowest_plasma_frequency_eV": 4.66, "highest_plasma_frequency_eV": 5.83, "resistivity_times_mean_free_path_along_best_axis_1e-16_ohm_m2": 11.2, "resistivity_times_mean_free_path_along_worst_axis_1e-16_ohm_m2": 15.6}, "ground_state": {"method": "r²SCAN", "program": "dft", "energy_above_hull_meV_per_atom": 0, "magnetic_order": "none"}, "notes_on_the_results": {"notes": ["The plasma frequency is 5.83 eV in the ab plane and 4.66 along c, with a root mean square of 5.47. On their own k-mesh, these sums have 0.46 states per eV and atom at the Fermi level.", "The resistivity times λ is 11.2 × 10⁻¹⁶ Ω m² in the ab plane and 15.6 along c, with a harmonic mean of 12.3."]}, "run_times": {"this_property": ["r²SCAN single point with band energies, 4 runs (6 atoms, 432 k-points): from 12 s (bands at 84 k-points) to 34 s (bands at 320 k-points) on 4 vCPUs (Intel Xeon), summing to 92 s.", "r²SCAN single point with band energies (6 atoms, 432 k-points, bands at 484 k-points): 6 s on 16 vCPUs (Intel Xeon).", "BoltzTraP2, band interpolation and Boltzmann transport, 3 runs (6 atoms, 6 bands): from 8 s (84 irreducible k-points) to 15 s (484 irreducible k-points) on 4 vCPUs (AMD EPYC), summing to 32 s.", "Together these used 9.9 vCPU-minutes."]}}